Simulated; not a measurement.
{"series": "XPS lines: the dangling bond left at site 110 in a stack of SiO₂ on Si(001) (model 3), and in stacks of the same bonding, by the channel's share of Ge", "what_changes": "the channel's share of Ge. The atom with the hole differs too, as each member says", "about": "These values are gathered from the members' own records, and the series may have further members that aren't given here. A pair of members is compared in the methods that have both. The methods disagree on it if two put it in opposite orders, each by more than any stated margin, and it's otherwise too close to tell if one is within that margin. Signs are counted likewise. A percentage is null where the mean size is within the margin. Agreement between methods doesn't show that they're right.", "quantities": [{"quantity": "the change that the defect makes in an atom's O 1s binding energy, in eV, with the defect in charge −1", "methods_and_checks": [{"for": ["0%: a dangling bond on Si, backed by three Si (built at H110), 0.6 Å into the Si from interface 2: O185, 3.3 Å from the defect's centre, with bonds to two Si"], "about": "XPS binding energies by ΔSCF in VASP 6.6.1, with plane waves to 420 eV and PAW potentials, in the screened hybrid HSE06, the meta-GGA r²SCAN and the GGA PBEsol, each self-consistent. A binding energy is the total energy with one core electron taken from one atom, less the ground state's, with the atoms held. The valence electrons relax about the hole. The hole is spherical and has no spin, and the other core electrons are frozen, so there are no multiplets, spin–orbit splittings, satellites or widths. The structures were relaxed beforehand in our DFT code's HSE06. The runs have the one k-point (¼, ¼, ¼). The electron leaves the cell, and the hole's periodic images are removed by this study's own solution of Komsa and Pasquarello's model, with the layers' calculated optical permittivities. That leaves a lone hole at its nearest interface, with the thick layer on each side going on for ever, and with any layer of under 8.5 Å between them as it is. No layer has free carriers. The defect has the lowest form that a search found near its site, from starts that were built by rule or proposed by learned potentials. It's named as it was built, and its bonds show what it became. Only a few of the added and near atoms have a hole. Most near ones were picked for a bond to an added atom or for the largest change of their potential in our DFT code, so they aren't typical. Each charge has the spin that a search for lower electronic states found in our DFT code, and keeps it with the hole. Of the charges that stayed at the defect, those given are up to three that HSE06 has lowest as the Fermi level crosses the gap of Si, with the one at its top, and the neutral one of a bare O vacancy. None under −4 was tried, and those over +4 only for some impurities and added protons. The defect's own images are removed by that model too, with static permittivities, and its cell is lined up with the clean stack at the far atoms. Each binding energy is calculated as a difference from the same line in a gas, and put on an absolute scale by the measured O 1s at 539.9 eV in H₂O (as given in Huang, J. Chem. Theory Comput., 20, 7990, 2024). A shift uses no measured value. The valence edge of Si is its bulk's, at the layer's middle in the clean stack, in each functional's own bands, and a crystal's includes spin–orbit coupling. Its distance from this cell's last filled level is our DFT code's, with r²SCAN's for PBEsol. A measurement from the Fermi level is higher by that level's height over the edge. Against measurements, this study's HSE06 values (r²SCAN's at metals) were off on average by 0.32 eV (28.4%) in 55 shifts of atoms at interfaces or defects (with the right sign in 50 of the 51 of 0.3 eV or more), 0.33 eV (12.1%) in 16 shifts between layers (with the right sign in 16 of the 16 of 0.3 eV or more) and 0.42 eV (42% of a typical shift of 1 eV) in 38 lines counted from another element's or from a metal's Fermi level. Our marks are 25% with nine right signs in ten for each of the first two groups, and 0.5 eV for the third. By those, the first misses. Without GeO₂'s values, whose miss led us to change Ge's PAW file, the first group was 0.29 eV (26.6%) off, and the first misses. 49 more measured values have no calculated one. A measured peak's assignment to a bonding is itself often inferred, and some were measured on another shell, as Ga's and Ge's 3d. Of the shifts in the first two groups, O's 12 were 0.50 eV (32.1%) off. As a test of the frozen core, HSE06's shifts between gas molecules were set against all-electron ΔSCF in PySCF: O 1s was, on average over 15 shifts, 0.02 eV (1%) off. Each value is one atom's, in one small model, and atoms of one bonding differ by a few tenths of an eV in a glass. The core is frozen but for the hole."}, {"for": ["25%: a dangling bond on Si, backed by three Si (built at H110), 0.5 Å into the Si₀.₇₅Ge₀.₂₅ from interface 2: O185, 3.3 Å from the defect's centre, with bonds to two Si"], "about": "XPS binding energies by ΔSCF in VASP 6.6.1, with plane waves to 420 eV and PAW potentials, in the screened hybrid HSE06, the meta-GGA r²SCAN and the GGA PBEsol, each self-consistent. A binding energy is the total energy with one core electron taken from one atom, less the ground state's, with the atoms held. The valence electrons relax about the hole. The hole is spherical and has no spin, and the other core electrons are frozen, so there are no multiplets, spin–orbit splittings, satellites or widths. The structures were relaxed beforehand in our DFT code's HSE06. The runs have the one k-point (¼, ¼, ¼). The electron leaves the cell, and the hole's periodic images are removed by this study's own solution of Komsa and Pasquarello's model, with the layers' calculated optical permittivities. That leaves a lone hole at its nearest interface, with the thick layer on each side going on for ever, and with any layer of under 8.5 Å between them as it is. No layer has free carriers. The defect has the lowest form that a search found near its site, from starts that were built by rule or proposed by learned potentials. It's named as it was built, and its bonds show what it became. Only a few of the added and near atoms have a hole. Most near ones were picked for a bond to an added atom or for the largest change of their potential in our DFT code, so they aren't typical. Each charge has the spin that a search for lower electronic states found in our DFT code, and keeps it with the hole. Of the charges that stayed at the defect, those given are up to three that HSE06 has lowest as the Fermi level crosses the gap of Si₀.₇₅Ge₀.₂₅, with the one at its top, and the neutral one of a bare O vacancy. None under −4 was tried, and those over +4 only for some impurities and added protons. The defect's own images are removed by that model too, with static permittivities, and its cell is lined up with the clean stack at the far atoms. Each binding energy is calculated as a difference from the same line in a gas, and put on an absolute scale by the measured O 1s at 539.9 eV in H₂O (as given in Huang, J. Chem. Theory Comput., 20, 7990, 2024). A shift uses no measured value. The valence edge of Si₀.₇₅Ge₀.₂₅ is its bulk's, at the layer's middle in the clean stack, in each functional's own bands, and a crystal's includes spin–orbit coupling. Its distance from this cell's last filled level is our DFT code's, with r²SCAN's for PBEsol. A measurement from the Fermi level is higher by that level's height over the edge. Against measurements, this study's HSE06 values (r²SCAN's at metals) were off on average by 0.32 eV (28.4%) in 55 shifts of atoms at interfaces or defects (with the right sign in 50 of the 51 of 0.3 eV or more), 0.33 eV (12.1%) in 16 shifts between layers (with the right sign in 16 of the 16 of 0.3 eV or more) and 0.42 eV (42% of a typical shift of 1 eV) in 38 lines counted from another element's or from a metal's Fermi level. Our marks are 25% with nine right signs in ten for each of the first two groups, and 0.5 eV for the third. By those, the first misses. Without GeO₂'s values, whose miss led us to change Ge's PAW file, the first group was 0.29 eV (26.6%) off, and the first misses. 49 more measured values have no calculated one. A measured peak's assignment to a bonding is itself often inferred, and some were measured on another shell, as Ga's and Ge's 3d. Of the shifts in the first two groups, O's 12 were 0.50 eV (32.1%) off. As a test of the frozen core, HSE06's shifts between gas molecules were set against all-electron ΔSCF in PySCF: O 1s was, on average over 15 shifts, 0.02 eV (1%) off. Each value is one atom's, in one small model, and atoms of one bonding differ by a few tenths of an eV in a glass. The core is frozen but for the hole."}, {"for": ["50%: a dangling bond on Si, backed by two Si and one Ge (built at H110), 0.5 Å into the Si₀.₅Ge₀.₅ from interface 2: O185, 3.3 Å from the defect's centre, with bonds to two Si"], "about": "XPS binding energies by ΔSCF in VASP 6.6.1, with plane waves to 420 eV and PAW potentials, in the screened hybrid HSE06, the meta-GGA r²SCAN and the GGA PBEsol, each self-consistent. A binding energy is the total energy with one core electron taken from one atom, less the ground state's, with the atoms held. The valence electrons relax about the hole. The hole is spherical and has no spin, and the other core electrons are frozen, so there are no multiplets, spin–orbit splittings, satellites or widths. The structures were relaxed beforehand in our DFT code's HSE06. The runs have the one k-point (¼, ¼, ¼). The electron leaves the cell, and the hole's periodic images are removed by this study's own solution of Komsa and Pasquarello's model, with the layers' calculated optical permittivities. That leaves a lone hole at its nearest interface, with the thick layer on each side going on for ever, and with any layer of under 8.5 Å between them as it is. No layer has free carriers. The defect has the lowest form that a search found near its site, from starts that were built by rule or proposed by learned potentials. It's named as it was built, and its bonds show what it became. Only a few of the added and near atoms have a hole. Most near ones were picked for a bond to an added atom or for the largest change of their potential in our DFT code, so they aren't typical. Each charge has the spin that a search for lower electronic states found in our DFT code, and keeps it with the hole. Of the charges that stayed at the defect, those given are up to three that HSE06 has lowest as the Fermi level crosses the gap of Si₀.₅Ge₀.₅, with the one at its top, and the neutral one of a bare O vacancy. None under −4 was tried, and those over +4 only for some impurities and added protons. The defect's own images are removed by that model too, with static permittivities, and its cell is lined up with the clean stack at the far atoms. Each binding energy is calculated as a difference from the same line in a gas, and put on an absolute scale by the measured O 1s at 539.9 eV in H₂O (as given in Huang, J. Chem. Theory Comput., 20, 7990, 2024). A shift uses no measured value. The valence edge of Si₀.₅Ge₀.₅ is its bulk's, at the layer's middle in the clean stack, in each functional's own bands, and a crystal's includes spin–orbit coupling. Its distance from this cell's last filled level is our DFT code's, with r²SCAN's for PBEsol. A measurement from the Fermi level is higher by that level's height over the edge. Against measurements, this study's HSE06 values (r²SCAN's at metals) were off on average by 0.32 eV (28.4%) in 55 shifts of atoms at interfaces or defects (with the right sign in 50 of the 51 of 0.3 eV or more), 0.33 eV (12.1%) in 16 shifts between layers (with the right sign in 16 of the 16 of 0.3 eV or more) and 0.42 eV (42% of a typical shift of 1 eV) in 38 lines counted from another element's or from a metal's Fermi level. Our marks are 25% with nine right signs in ten for each of the first two groups, and 0.5 eV for the third. By those, the first misses. Without GeO₂'s values, whose miss led us to change Ge's PAW file, the first group was 0.29 eV (26.6%) off, and the first misses. 49 more measured values have no calculated one. A measured peak's assignment to a bonding is itself often inferred, and some were measured on another shell, as Ga's and Ge's 3d. Of the shifts in the first two groups, O's 12 were 0.50 eV (32.1%) off. As a test of the frozen core, HSE06's shifts between gas molecules were set against all-electron ΔSCF in PySCF: O 1s was, on average over 15 shifts, 0.02 eV (1%) off. Each value is one atom's, in one small model, and atoms of one bonding differ by a few tenths of an eV in a glass. The core is frozen but for the hole."}], "members": [{"member": "0%: a dangling bond on Si, backed by three Si (built at H110), 0.6 Å into the Si from interface 2: O185, 3.3 Å from the defect's centre, with bonds to two Si", "HSE06": -0.59, "r²SCAN": -0.57, "PBEsol": -0.49}, {"member": "25%: a dangling bond on Si, backed by three Si (built at H110), 0.5 Å into the Si₀.₇₅Ge₀.₂₅ from interface 2: O185, 3.3 Å from the defect's centre, with bonds to two Si", "HSE06": -0.58, "r²SCAN": -0.55, "PBEsol": -0.47}, {"member": "50%: a dangling bond on Si, backed by two Si and one Ge (built at H110), 0.5 Å into the Si₀.₅Ge₀.₅ from interface 2: O185, 3.3 Å from the defect's centre, with bonds to two Si", "HSE06": -0.56, "r²SCAN": -0.53, "PBEsol": -0.45}], "agreement": {"margin": 0.1, "all methods": {"on_each_member's_sign": {"agree": 3, "disagree": 0}, "on_each_pair's_order": {"agree": 0, "disagree": 0, "too_close_to_tell": 3}}, "r²SCAN against HSE06": {"on_each_member's_sign": {"agree": 3, "disagree": 0}, "on_each_pair's_order": {"agree": 0, "disagree": 0, "too_close_to_tell": 3}, "mean_difference": 0.0267, "mean_absolute_difference_as_percent_of_the_mean_size": 4.6, "mean_absolute_difference_in_changes_between_members_as_percent_of_their_mean_size": null}, "PBEsol against HSE06": {"on_each_member's_sign": {"agree": 3, "disagree": 0}, "on_each_pair's_order": {"agree": 0, "disagree": 0, "too_close_to_tell": 3}, "mean_difference": 0.107, "mean_absolute_difference_as_percent_of_the_mean_size": 18.5, "mean_absolute_difference_in_changes_between_members_as_percent_of_their_mean_size": null}}}, {"quantity": "the change that the defect makes in an atom's Si 2p binding energy, in eV, with the defect in charge −1", "methods_and_checks": [{"for": ["0%: a dangling bond on Si, backed by three Si (built at H110), 0.6 Å into the Si from interface 2: Si7, 0.0 Å from the defect's centre, with bonds to three Si"], "about": "XPS binding energies by ΔSCF in VASP 6.6.1, with plane waves to 420 eV and PAW potentials, in the screened hybrid HSE06, the meta-GGA r²SCAN and the GGA PBEsol, each self-consistent. A binding energy is the total energy with one core electron taken from one atom, less the ground state's, with the atoms held. The valence electrons relax about the hole. The hole is spherical and has no spin, and the other core electrons are frozen, so there are no multiplets, spin–orbit splittings, satellites or widths. The structures were relaxed beforehand in our DFT code's HSE06. The runs have the one k-point (¼, ¼, ¼). The electron leaves the cell, and the hole's periodic images are removed by this study's own solution of Komsa and Pasquarello's model, with the layers' calculated optical permittivities. That leaves a lone hole at its nearest interface, with the thick layer on each side going on for ever, and with any layer of under 8.5 Å between them as it is. No layer has free carriers. The defect has the lowest form that a search found near its site, from starts that were built by rule or proposed by learned potentials. It's named as it was built, and its bonds show what it became. Only a few of the added and near atoms have a hole. Most near ones were picked for a bond to an added atom or for the largest change of their potential in our DFT code, so they aren't typical. Each charge has the spin that a search for lower electronic states found in our DFT code, and keeps it with the hole. Of the charges that stayed at the defect, those given are up to three that HSE06 has lowest as the Fermi level crosses the gap of Si, with the one at its top, and the neutral one of a bare O vacancy. None under −4 was tried, and those over +4 only for some impurities and added protons. The defect's own images are removed by that model too, with static permittivities, and its cell is lined up with the clean stack at the far atoms. Each binding energy is calculated as a difference from the same line in a gas, and put on an absolute scale by the measured Si 2p at 107.3 eV in SiH₄ (as given in Ozaki, arXiv:1607.05544, 2016). A shift uses no measured value. The valence edge of Si is its bulk's, at the layer's middle in the clean stack, in each functional's own bands, and a crystal's includes spin–orbit coupling. Its distance from this cell's last filled level is our DFT code's, with r²SCAN's for PBEsol. A measurement from the Fermi level is higher by that level's height over the edge. Against measurements, this study's HSE06 values (r²SCAN's at metals) were off on average by 0.32 eV (28.4%) in 55 shifts of atoms at interfaces or defects (with the right sign in 50 of the 51 of 0.3 eV or more), 0.33 eV (12.1%) in 16 shifts between layers (with the right sign in 16 of the 16 of 0.3 eV or more) and 0.42 eV (42% of a typical shift of 1 eV) in 38 lines counted from another element's or from a metal's Fermi level. Our marks are 25% with nine right signs in ten for each of the first two groups, and 0.5 eV for the third. By those, the first misses. Without GeO₂'s values, whose miss led us to change Ge's PAW file, the first group was 0.29 eV (26.6%) off, and the first misses. 49 more measured values have no calculated one. A measured peak's assignment to a bonding is itself often inferred, and some were measured on another shell, as Ga's and Ge's 3d. Of the shifts in the first two groups, Si's 36 were 0.20 eV (10.8%) off. As a test of the frozen core, HSE06's shifts between gas molecules were set against all-electron ΔSCF in PySCF: Si 2p was, on average over 5 shifts, 0.26 eV (12%) too large. Each value is one atom's, in one small model, and atoms of one bonding differ by a few tenths of an eV in a glass. The core is frozen but for the hole."}, {"for": ["25%: a dangling bond on Si, backed by three Si (built at H110), 0.5 Å into the Si₀.₇₅Ge₀.₂₅ from interface 2: Si7, 0.0 Å from the defect's centre, with bonds to three Si"], "about": "XPS binding energies by ΔSCF in VASP 6.6.1, with plane waves to 420 eV and PAW potentials, in the screened hybrid HSE06, the meta-GGA r²SCAN and the GGA PBEsol, each self-consistent. A binding energy is the total energy with one core electron taken from one atom, less the ground state's, with the atoms held. The valence electrons relax about the hole. The hole is spherical and has no spin, and the other core electrons are frozen, so there are no multiplets, spin–orbit splittings, satellites or widths. The structures were relaxed beforehand in our DFT code's HSE06. The runs have the one k-point (¼, ¼, ¼). The electron leaves the cell, and the hole's periodic images are removed by this study's own solution of Komsa and Pasquarello's model, with the layers' calculated optical permittivities. That leaves a lone hole at its nearest interface, with the thick layer on each side going on for ever, and with any layer of under 8.5 Å between them as it is. No layer has free carriers. The defect has the lowest form that a search found near its site, from starts that were built by rule or proposed by learned potentials. It's named as it was built, and its bonds show what it became. Only a few of the added and near atoms have a hole. Most near ones were picked for a bond to an added atom or for the largest change of their potential in our DFT code, so they aren't typical. Each charge has the spin that a search for lower electronic states found in our DFT code, and keeps it with the hole. Of the charges that stayed at the defect, those given are up to three that HSE06 has lowest as the Fermi level crosses the gap of Si₀.₇₅Ge₀.₂₅, with the one at its top, and the neutral one of a bare O vacancy. None under −4 was tried, and those over +4 only for some impurities and added protons. The defect's own images are removed by that model too, with static permittivities, and its cell is lined up with the clean stack at the far atoms. Each binding energy is calculated as a difference from the same line in a gas, and put on an absolute scale by the measured Si 2p at 107.3 eV in SiH₄ (as given in Ozaki, arXiv:1607.05544, 2016). A shift uses no measured value. The valence edge of Si₀.₇₅Ge₀.₂₅ is its bulk's, at the layer's middle in the clean stack, in each functional's own bands, and a crystal's includes spin–orbit coupling. Its distance from this cell's last filled level is our DFT code's, with r²SCAN's for PBEsol. A measurement from the Fermi level is higher by that level's height over the edge. Against measurements, this study's HSE06 values (r²SCAN's at metals) were off on average by 0.32 eV (28.4%) in 55 shifts of atoms at interfaces or defects (with the right sign in 50 of the 51 of 0.3 eV or more), 0.33 eV (12.1%) in 16 shifts between layers (with the right sign in 16 of the 16 of 0.3 eV or more) and 0.42 eV (42% of a typical shift of 1 eV) in 38 lines counted from another element's or from a metal's Fermi level. Our marks are 25% with nine right signs in ten for each of the first two groups, and 0.5 eV for the third. By those, the first misses. Without GeO₂'s values, whose miss led us to change Ge's PAW file, the first group was 0.29 eV (26.6%) off, and the first misses. 49 more measured values have no calculated one. A measured peak's assignment to a bonding is itself often inferred, and some were measured on another shell, as Ga's and Ge's 3d. Of the shifts in the first two groups, Si's 36 were 0.20 eV (10.8%) off. As a test of the frozen core, HSE06's shifts between gas molecules were set against all-electron ΔSCF in PySCF: Si 2p was, on average over 5 shifts, 0.26 eV (12%) too large. Each value is one atom's, in one small model, and atoms of one bonding differ by a few tenths of an eV in a glass. The core is frozen but for the hole."}, {"for": ["50%: a dangling bond on Si, backed by two Si and one Ge (built at H110), 0.5 Å into the Si₀.₅Ge₀.₅ from interface 2: Si7, 0.0 Å from the defect's centre, with bonds to two Si and one Ge"], "about": "XPS binding energies by ΔSCF in VASP 6.6.1, with plane waves to 420 eV and PAW potentials, in the screened hybrid HSE06, the meta-GGA r²SCAN and the GGA PBEsol, each self-consistent. A binding energy is the total energy with one core electron taken from one atom, less the ground state's, with the atoms held. The valence electrons relax about the hole. The hole is spherical and has no spin, and the other core electrons are frozen, so there are no multiplets, spin–orbit splittings, satellites or widths. The structures were relaxed beforehand in our DFT code's HSE06. The runs have the one k-point (¼, ¼, ¼). The electron leaves the cell, and the hole's periodic images are removed by this study's own solution of Komsa and Pasquarello's model, with the layers' calculated optical permittivities. That leaves a lone hole at its nearest interface, with the thick layer on each side going on for ever, and with any layer of under 8.5 Å between them as it is. No layer has free carriers. The defect has the lowest form that a search found near its site, from starts that were built by rule or proposed by learned potentials. It's named as it was built, and its bonds show what it became. Only a few of the added and near atoms have a hole. Most near ones were picked for a bond to an added atom or for the largest change of their potential in our DFT code, so they aren't typical. Each charge has the spin that a search for lower electronic states found in our DFT code, and keeps it with the hole. Of the charges that stayed at the defect, those given are up to three that HSE06 has lowest as the Fermi level crosses the gap of Si₀.₅Ge₀.₅, with the one at its top, and the neutral one of a bare O vacancy. None under −4 was tried, and those over +4 only for some impurities and added protons. The defect's own images are removed by that model too, with static permittivities, and its cell is lined up with the clean stack at the far atoms. Each binding energy is calculated as a difference from the same line in a gas, and put on an absolute scale by the measured Si 2p at 107.3 eV in SiH₄ (as given in Ozaki, arXiv:1607.05544, 2016). A shift uses no measured value. The valence edge of Si₀.₅Ge₀.₅ is its bulk's, at the layer's middle in the clean stack, in each functional's own bands, and a crystal's includes spin–orbit coupling. Its distance from this cell's last filled level is our DFT code's, with r²SCAN's for PBEsol. A measurement from the Fermi level is higher by that level's height over the edge. Against measurements, this study's HSE06 values (r²SCAN's at metals) were off on average by 0.32 eV (28.4%) in 55 shifts of atoms at interfaces or defects (with the right sign in 50 of the 51 of 0.3 eV or more), 0.33 eV (12.1%) in 16 shifts between layers (with the right sign in 16 of the 16 of 0.3 eV or more) and 0.42 eV (42% of a typical shift of 1 eV) in 38 lines counted from another element's or from a metal's Fermi level. Our marks are 25% with nine right signs in ten for each of the first two groups, and 0.5 eV for the third. By those, the first misses. Without GeO₂'s values, whose miss led us to change Ge's PAW file, the first group was 0.29 eV (26.6%) off, and the first misses. 49 more measured values have no calculated one. A measured peak's assignment to a bonding is itself often inferred, and some were measured on another shell, as Ga's and Ge's 3d. Of the shifts in the first two groups, Si's 36 were 0.20 eV (10.8%) off. As a test of the frozen core, HSE06's shifts between gas molecules were set against all-electron ΔSCF in PySCF: Si 2p was, on average over 5 shifts, 0.26 eV (12%) too large. Each value is one atom's, in one small model, and atoms of one bonding differ by a few tenths of an eV in a glass. The core is frozen but for the hole."}], "members": [{"member": "0%: a dangling bond on Si, backed by three Si (built at H110), 0.6 Å into the Si from interface 2: Si7, 0.0 Å from the defect's centre, with bonds to three Si", "HSE06": -1.58, "r²SCAN": -1.55, "PBEsol": -1.29}, {"member": "25%: a dangling bond on Si, backed by three Si (built at H110), 0.5 Å into the Si₀.₇₅Ge₀.₂₅ from interface 2: Si7, 0.0 Å from the defect's centre, with bonds to three Si", "HSE06": -1.54, "r²SCAN": -1.51, "PBEsol": -1.25}, {"member": "50%: a dangling bond on Si, backed by two Si and one Ge (built at H110), 0.5 Å into the Si₀.₅Ge₀.₅ from interface 2: Si7, 0.0 Å from the defect's centre, with bonds to two Si and one Ge", "HSE06": -1.47, "r²SCAN": -1.45, "PBEsol": -1.19}], "agreement": {"margin": 0.1, "all methods": {"on_each_member's_sign": {"agree": 3, "disagree": 0}, "on_each_pair's_order": {"agree": 0, "disagree": 0, "too_close_to_tell": 3}}, "r²SCAN against HSE06": {"on_each_member's_sign": {"agree": 3, "disagree": 0}, "on_each_pair's_order": {"agree": 0, "disagree": 0, "too_close_to_tell": 3}, "mean_difference": 0.0267, "mean_absolute_difference_as_percent_of_the_mean_size": 1.7, "mean_absolute_difference_in_changes_between_members_as_percent_of_their_mean_size": null}, "PBEsol against HSE06": {"on_each_member's_sign": {"agree": 3, "disagree": 0}, "on_each_pair's_order": {"agree": 0, "disagree": 0, "too_close_to_tell": 3}, "mean_difference": 0.287, "mean_absolute_difference_as_percent_of_the_mean_size": 18.7, "mean_absolute_difference_in_changes_between_members_as_percent_of_their_mean_size": null}}}, {"quantity": "the change that the defect makes in an atom's O 1s binding energy, in eV, with the defect in charge 0", "methods_and_checks": [{"for": ["0%: a dangling bond on Si, backed by three Si (built at H110), 0.9 Å into the Si from interface 2: O185, 3.4 Å from the defect's centre, with bonds to two Si"], "about": "XPS binding energies by ΔSCF in VASP 6.6.1, with plane waves to 420 eV and PAW potentials, in the screened hybrid HSE06, the meta-GGA r²SCAN and the GGA PBEsol, each self-consistent. A binding energy is the total energy with one core electron taken from one atom, less the ground state's, with the atoms held. The valence electrons relax about the hole. The hole is spherical and has no spin, and the other core electrons are frozen, so there are no multiplets, spin–orbit splittings, satellites or widths. The structures were relaxed beforehand in our DFT code's HSE06. The runs have the one k-point (¼, ¼, ¼). The electron leaves the cell, and the hole's periodic images are removed by this study's own solution of Komsa and Pasquarello's model, with the layers' calculated optical permittivities. That leaves a lone hole at its nearest interface, with the thick layer on each side going on for ever, and with any layer of under 8.5 Å between them as it is. No layer has free carriers. The defect has the lowest form that a search found near its site, from starts that were built by rule or proposed by learned potentials. It's named as it was built, and its bonds show what it became. Only a few of the added and near atoms have a hole. Most near ones were picked for a bond to an added atom or for the largest change of their potential in our DFT code, so they aren't typical. Each charge has the spin that a search for lower electronic states found in our DFT code, and keeps it with the hole. Of the charges that stayed at the defect, those given are up to three that HSE06 has lowest as the Fermi level crosses the gap of Si, with the one at its top, and the neutral one of a bare O vacancy. None under −4 was tried, and those over +4 only for some impurities and added protons. The defect's own images are removed by that model too, with static permittivities, and its cell is lined up with the clean stack at the far atoms. Each binding energy is calculated as a difference from the same line in a gas, and put on an absolute scale by the measured O 1s at 539.9 eV in H₂O (as given in Huang, J. Chem. Theory Comput., 20, 7990, 2024). A shift uses no measured value. The valence edge of Si is its bulk's, at the layer's middle in the clean stack, in each functional's own bands, and a crystal's includes spin–orbit coupling. Its distance from this cell's last filled level is our DFT code's, with r²SCAN's for PBEsol. A measurement from the Fermi level is higher by that level's height over the edge. Against measurements, this study's HSE06 values (r²SCAN's at metals) were off on average by 0.32 eV (28.4%) in 55 shifts of atoms at interfaces or defects (with the right sign in 50 of the 51 of 0.3 eV or more), 0.33 eV (12.1%) in 16 shifts between layers (with the right sign in 16 of the 16 of 0.3 eV or more) and 0.42 eV (42% of a typical shift of 1 eV) in 38 lines counted from another element's or from a metal's Fermi level. Our marks are 25% with nine right signs in ten for each of the first two groups, and 0.5 eV for the third. By those, the first misses. Without GeO₂'s values, whose miss led us to change Ge's PAW file, the first group was 0.29 eV (26.6%) off, and the first misses. 49 more measured values have no calculated one. A measured peak's assignment to a bonding is itself often inferred, and some were measured on another shell, as Ga's and Ge's 3d. Of the shifts in the first two groups, O's 12 were 0.50 eV (32.1%) off. As a test of the frozen core, HSE06's shifts between gas molecules were set against all-electron ΔSCF in PySCF: O 1s was, on average over 15 shifts, 0.02 eV (1%) off. Each value is one atom's, in one small model, and atoms of one bonding differ by a few tenths of an eV in a glass. The core is frozen but for the hole."}, {"for": ["25%: a dangling bond on Si, backed by three Si (built at H110), 0.8 Å into the Si₀.₇₅Ge₀.₂₅ from interface 2: O185, 3.4 Å from the defect's centre, with bonds to two Si"], "about": "XPS binding energies by ΔSCF in VASP 6.6.1, with plane waves to 420 eV and PAW potentials, in the screened hybrid HSE06, the meta-GGA r²SCAN and the GGA PBEsol, each self-consistent. A binding energy is the total energy with one core electron taken from one atom, less the ground state's, with the atoms held. The valence electrons relax about the hole. The hole is spherical and has no spin, and the other core electrons are frozen, so there are no multiplets, spin–orbit splittings, satellites or widths. The structures were relaxed beforehand in our DFT code's HSE06. The runs have the one k-point (¼, ¼, ¼). The electron leaves the cell, and the hole's periodic images are removed by this study's own solution of Komsa and Pasquarello's model, with the layers' calculated optical permittivities. That leaves a lone hole at its nearest interface, with the thick layer on each side going on for ever, and with any layer of under 8.5 Å between them as it is. No layer has free carriers. The defect has the lowest form that a search found near its site, from starts that were built by rule or proposed by learned potentials. It's named as it was built, and its bonds show what it became. Only a few of the added and near atoms have a hole. Most near ones were picked for a bond to an added atom or for the largest change of their potential in our DFT code, so they aren't typical. Each charge has the spin that a search for lower electronic states found in our DFT code, and keeps it with the hole. Of the charges that stayed at the defect, those given are up to three that HSE06 has lowest as the Fermi level crosses the gap of Si₀.₇₅Ge₀.₂₅, with the one at its top, and the neutral one of a bare O vacancy. None under −4 was tried, and those over +4 only for some impurities and added protons. The defect's own images are removed by that model too, with static permittivities, and its cell is lined up with the clean stack at the far atoms. Each binding energy is calculated as a difference from the same line in a gas, and put on an absolute scale by the measured O 1s at 539.9 eV in H₂O (as given in Huang, J. Chem. Theory Comput., 20, 7990, 2024). A shift uses no measured value. The valence edge of Si₀.₇₅Ge₀.₂₅ is its bulk's, at the layer's middle in the clean stack, in each functional's own bands, and a crystal's includes spin–orbit coupling. Its distance from this cell's last filled level is our DFT code's, with r²SCAN's for PBEsol. A measurement from the Fermi level is higher by that level's height over the edge. Against measurements, this study's HSE06 values (r²SCAN's at metals) were off on average by 0.32 eV (28.4%) in 55 shifts of atoms at interfaces or defects (with the right sign in 50 of the 51 of 0.3 eV or more), 0.33 eV (12.1%) in 16 shifts between layers (with the right sign in 16 of the 16 of 0.3 eV or more) and 0.42 eV (42% of a typical shift of 1 eV) in 38 lines counted from another element's or from a metal's Fermi level. Our marks are 25% with nine right signs in ten for each of the first two groups, and 0.5 eV for the third. By those, the first misses. Without GeO₂'s values, whose miss led us to change Ge's PAW file, the first group was 0.29 eV (26.6%) off, and the first misses. 49 more measured values have no calculated one. A measured peak's assignment to a bonding is itself often inferred, and some were measured on another shell, as Ga's and Ge's 3d. Of the shifts in the first two groups, O's 12 were 0.50 eV (32.1%) off. As a test of the frozen core, HSE06's shifts between gas molecules were set against all-electron ΔSCF in PySCF: O 1s was, on average over 15 shifts, 0.02 eV (1%) off. Each value is one atom's, in one small model, and atoms of one bonding differ by a few tenths of an eV in a glass. The core is frozen but for the hole."}, {"for": ["50%: a dangling bond on Si, backed by two Si and one Ge (built at H110), 0.8 Å into the Si₀.₅Ge₀.₅ from interface 2: O185, 3.4 Å from the defect's centre, with bonds to two Si"], "about": "XPS binding energies by ΔSCF in VASP 6.6.1, with plane waves to 420 eV and PAW potentials, in the screened hybrid HSE06, the meta-GGA r²SCAN and the GGA PBEsol, each self-consistent. A binding energy is the total energy with one core electron taken from one atom, less the ground state's, with the atoms held. The valence electrons relax about the hole. The hole is spherical and has no spin, and the other core electrons are frozen, so there are no multiplets, spin–orbit splittings, satellites or widths. The structures were relaxed beforehand in our DFT code's HSE06. The runs have the one k-point (¼, ¼, ¼). The electron leaves the cell, and the hole's periodic images are removed by this study's own solution of Komsa and Pasquarello's model, with the layers' calculated optical permittivities. That leaves a lone hole at its nearest interface, with the thick layer on each side going on for ever, and with any layer of under 8.5 Å between them as it is. No layer has free carriers. The defect has the lowest form that a search found near its site, from starts that were built by rule or proposed by learned potentials. It's named as it was built, and its bonds show what it became. Only a few of the added and near atoms have a hole. Most near ones were picked for a bond to an added atom or for the largest change of their potential in our DFT code, so they aren't typical. Each charge has the spin that a search for lower electronic states found in our DFT code, and keeps it with the hole. Of the charges that stayed at the defect, those given are up to three that HSE06 has lowest as the Fermi level crosses the gap of Si₀.₅Ge₀.₅, with the one at its top, and the neutral one of a bare O vacancy. None under −4 was tried, and those over +4 only for some impurities and added protons. The defect's own images are removed by that model too, with static permittivities, and its cell is lined up with the clean stack at the far atoms. Each binding energy is calculated as a difference from the same line in a gas, and put on an absolute scale by the measured O 1s at 539.9 eV in H₂O (as given in Huang, J. Chem. Theory Comput., 20, 7990, 2024). A shift uses no measured value. The valence edge of Si₀.₅Ge₀.₅ is its bulk's, at the layer's middle in the clean stack, in each functional's own bands, and a crystal's includes spin–orbit coupling. Its distance from this cell's last filled level is our DFT code's, with r²SCAN's for PBEsol. A measurement from the Fermi level is higher by that level's height over the edge. Against measurements, this study's HSE06 values (r²SCAN's at metals) were off on average by 0.32 eV (28.4%) in 55 shifts of atoms at interfaces or defects (with the right sign in 50 of the 51 of 0.3 eV or more), 0.33 eV (12.1%) in 16 shifts between layers (with the right sign in 16 of the 16 of 0.3 eV or more) and 0.42 eV (42% of a typical shift of 1 eV) in 38 lines counted from another element's or from a metal's Fermi level. Our marks are 25% with nine right signs in ten for each of the first two groups, and 0.5 eV for the third. By those, the first misses. Without GeO₂'s values, whose miss led us to change Ge's PAW file, the first group was 0.29 eV (26.6%) off, and the first misses. 49 more measured values have no calculated one. A measured peak's assignment to a bonding is itself often inferred, and some were measured on another shell, as Ga's and Ge's 3d. Of the shifts in the first two groups, O's 12 were 0.50 eV (32.1%) off. As a test of the frozen core, HSE06's shifts between gas molecules were set against all-electron ΔSCF in PySCF: O 1s was, on average over 15 shifts, 0.02 eV (1%) off. Each value is one atom's, in one small model, and atoms of one bonding differ by a few tenths of an eV in a glass. The core is frozen but for the hole."}], "members": [{"member": "0%: a dangling bond on Si, backed by three Si (built at H110), 0.9 Å into the Si from interface 2: O185, 3.4 Å from the defect's centre, with bonds to two Si", "HSE06": 0.0, "r²SCAN": 0.0, "PBEsol": -0.02}, {"member": "25%: a dangling bond on Si, backed by three Si (built at H110), 0.8 Å into the Si₀.₇₅Ge₀.₂₅ from interface 2: O185, 3.4 Å from the defect's centre, with bonds to two Si", "HSE06": 0.0, "r²SCAN": -0.01, "PBEsol": -0.03}, {"member": "50%: a dangling bond on Si, backed by two Si and one Ge (built at H110), 0.8 Å into the Si₀.₅Ge₀.₅ from interface 2: O185, 3.4 Å from the defect's centre, with bonds to two Si", "HSE06": -0.01, "r²SCAN": -0.02, "PBEsol": -0.07}], "agreement": {"margin": 0.1, "all methods": {"on_each_member's_sign": {"agree": 0, "disagree": 0, "too_close_to_tell": 3}, "on_each_pair's_order": {"agree": 0, "disagree": 0, "too_close_to_tell": 3}}, "r²SCAN against HSE06": {"on_each_member's_sign": {"agree": 0, "disagree": 0, "too_close_to_tell": 3}, "on_each_pair's_order": {"agree": 0, "disagree": 0, "too_close_to_tell": 3}, "mean_difference": -0.00667, "mean_absolute_difference_as_percent_of_the_mean_size": null, "mean_absolute_difference_in_changes_between_members_as_percent_of_their_mean_size": null}, "PBEsol against HSE06": {"on_each_member's_sign": {"agree": 0, "disagree": 0, "too_close_to_tell": 3}, "on_each_pair's_order": {"agree": 0, "disagree": 0, "too_close_to_tell": 3}, "mean_difference": -0.0367, "mean_absolute_difference_as_percent_of_the_mean_size": null, "mean_absolute_difference_in_changes_between_members_as_percent_of_their_mean_size": null}}}]}